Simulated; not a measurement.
{"formula": "Li2CeP2", "space_group": "P-3m1", "property": "surface energy and band edges", "of": {"face": "(1 0 -1 2)", "termination": "P, with Li at 0.09 Å beneath it as cut"}, "method": {"name": "r²SCAN on a slab, with HSE06 for the band edges that are marked so", "program": "dft", "known_error": "In our tests on ten faces, ionisation energies were on average 0.4 eV off in HSE06 and 0.8 in r²SCAN, and up to 1.1 and 1.7 too low (MgO), and seven faces' affinities 0.3 and 0.4 eV off on average, and up to 0.9 and 1.2; the surface energy is untested."}, "notes": ["The cut breaks 9.8 Li–P (2.59 to 2.60 Å) and 4.9 Ce–P (2.85 Å) bonds per nm², for the two new faces together.", "The slab is bare and stoichiometric. A learned potential (PET-OMat) chose its cut and starting positions, from which r²SCAN relaxed it, with its middle held. A reconstruction may have been missed.", "The remaining notes are on the crystal's structure and ground state.", "r²SCAN leaves the 4f electron of trivalent Ce at the Fermi level, which can make an insulator a metal. A partly filled 4f shell has several states in r²SCAN, and a calculation can end in one that is up to 0.1 eV per atom above the lowest."], "caution": "The crystal's structure or ground state is in some doubt; see the notes after the results.", "values": {"surface_energy_J_per_m2": 0.66, "ionisation_energy_eV": 4.61, "electron_affinity_eV": 3.69, "ionisation_energy_hse06_eV": 4.78, "electron_affinity_hse06_eV": 3.31, "gap_at_face_eV": 0.92, "tensile_surface_stress_averaged_over_directions_N_per_m": 0.3, "outer_atoms_move_out_from_slab_middle_A": {"P": -0.08}}, "structure": {"cell": {"a": 4.152, "c": 6.656}, "sites": [["Li", "2d", "1/3", "2/3", 0.3787], ["Ce", "1a", 0, 0, 0], ["P", "2d", "1/3", "2/3", 0.7687]], "relaxed_in": "r²SCAN", "starting_structure": "a calculated one from the Materials Project", "slab": {"atoms": 45, "thickness_A": 22.0, "surface_cell": {"a": 4.15, "b": 9.8, "gamma": 90.0}}}, "ground_state": {"method": "r²SCAN", "program": "dft", "energy_above_hull_meV_per_atom": 10, "magnetic_order": "none"}, "notes_on_the_results": {"notes": ["The remaining notes are on the crystal's structure and ground state.", "At its size, the gap in r²SCAN is typically 20 to 40% too narrow, by our tests, and can be under half the real one.", "Its Ce comes out tetravalent, with no moment, which is doubtful in a compound without N, O, F or Cl: in our tests Ce was trivalent in all 30 such compounds that had a gap and a measured structure, though most of their formulas ask for that. So the real crystal, if it exists, may have moments on Ce, and then a narrower gap or none, whatever the method's usual error."]}, "run_times": {"this_property": ["The learned potential PET-OMat, first guess at the structure, which DFT may not use (5 atoms): 9 s on 4 vCPUs (Intel Xeon).", "The learned potential PET-OMat, screening and relaxations of candidate slabs, 3 runs (at most 128 atoms): from 27 s (1 face) to 2.2 min (12 faces) on 16 vCPUs (AMD EPYC), summing to 3.1 min.", "r²SCAN relaxation in a fixed cell (10 atoms, 36 k-points, cell with vacuum, 3 steps): 6 s on 4 vCPUs (Intel Xeon 6975P-C).", "r²SCAN relaxation in a fixed cell, 5 runs (cell with vacuum): from 10 s (15 atoms, 36 k-points, 2 steps) to 42 s (30 atoms, 18 k-points, 4 steps) on 16 vCPUs (Intel Xeon), summing to 2.0 min.", "r²SCAN single point, 8 runs: from 8 s (10 atoms, 49 k-points, cell with vacuum) to 39 s (30 atoms, 8 k-points, cell with vacuum) on 4 vCPUs (Intel Xeon), summing to 2.6 min.", "r²SCAN single point, 4 runs (cell with vacuum): from 15 s (25 atoms, 28 k-points) to 30 s (35 atoms, 28 k-points) on 16 vCPUs (Intel Xeon), summing to 93 s.", "r²SCAN single point with band energies, 3 runs: from 6 s (5 atoms, 196 k-points, bands at 1 k-point) to 29 s (15 atoms, 49 k-points, bands at 16 k-points, cell with vacuum) on 4 vCPUs (Intel Xeon), summing to 42 s.", "r²SCAN single point with band energies, 2 runs (cell with vacuum): 41 s (45 atoms, 21 k-points, bands at 21 k-points) and 54 s (35 atoms, 28 k-points, bands at 32 k-points) on 16 vCPUs (Intel Xeon).", "HSE06 single point with band energies (5 atoms, 196 k-points, bands at 5 k-points): 61 s on 16 vCPUs (Intel Xeon).", "HSE06 single point, 3 runs (cell with vacuum): from 29 s (10 atoms, 16 k-points) to 19 min (30 atoms, 8 k-points) on 16 vCPUs (Intel Xeon), summing to 34 min.", "Together these used 12 vCPU-hours.", "These runs were for 3 cuts of its faces together."]}}